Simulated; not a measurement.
{"formula": "CdIn2Se4", "space_group": "Fd-3m", "property": "electric field gradients and quadrupole couplings", "method": {"name": "r²SCAN+rVV10", "program": "dft", "known_error": "In our tests on 74 crystals, 83 quadrupole couplings of various elements lay typically 10% from the measured ones, and within 25% four times in five, though small ones can be far off."}, "notes": ["The gradients are for atoms at rest. Vzz is the tensor's principal value of largest size. A coupling is the size of eQVzz/h, for the isotope's tabulated quadrupole moment Q (Stone, IAEA, INDC(NDS)-0833, 2021).", "Spin–orbit coupling is left out, which can move the gradients at and beside In. In our tests it moved some heavy elements' by next to nothing, and Bi's in Bi₂Se₃ by over half."], "caution": "The crystal's structure or ground state is in some doubt; see the notes after the results.", "structure": {"origin_choice": 2, "cell": {"a": 11.384}, "sites": [["Cd", "8a", 0.125, 0.125, 0.125], ["In", "16d", 0.5, 0.5, 0.5], ["Se", "32e", 0.259, 0.259, 0.259]], "relaxed_in": "r²SCAN+rVV10", "starting_structure": "a calculated one from the Materials Project"}, "values": {"sites": {"Cd": {"Vzz_1e21_V_per_m2": 0.0}, "In": {"Vzz_1e21_V_per_m2": -1.31, "asymmetry": 0.0, "Vzz_axis": "along ⟨111⟩", "isotope": "115In", "quadrupole_coupling_size_MHz": 24.4, "highest_NQR_line_MHz": 4.06}, "Se": {"Vzz_1e21_V_per_m2": 4.82, "asymmetry": 0.0}}}, "ground_state": {"method": "r²SCAN+rVV10", "program": "dft", "energy_above_hull_meV_per_atom": 0, "magnetic_order": "none"}, "notes_on_the_results": {"notes": ["Among the atoms of In, Vzz lies along 4 different directions.", "By Löwdin's projections, In's p orbital along the axis of Vzz holds 0.53 electrons, and the two across it 0.54 each on average. These counts move charge from anions to cations, so they compare only between sites with like neighbours, and to about 0.03 electron. In our tests an imbalance of under 0.2 electron followed the gradient poorly.", "The remaining notes are on the crystal's structure and ground state.", "At its size, the gap in r²SCAN+rVV10 is typically 20 to 40% too narrow, by our tests, and can be under half the real one."]}, "run_times": {"this_property": ["r²SCAN+rVV10 single point with electric field gradients (14 atoms, 5×5×5 k-mesh): 37 s on 4 vCPUs (Intel Xeon).", "r²SCAN+rVV10 single point (14 atoms, 5×5×5 k-mesh): 34 s on 4 vCPUs (Intel Xeon).", "Together these used 4.7 vCPU-minutes."]}}